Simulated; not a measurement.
{"material": "amorphous In₆₆Mg₁₉Sn₁₅ oxide", "family": "amorphous oxide semiconductors", "design": {"base": "In", "second": "Sn", "second_percent": 15, "third": "Mg", "third_percent": 19, "fourth": null, "fourth_percent": 0}, "nominal_atomic_percent": {"In": 26.61, "Mg": 7.66, "O": 59.68, "Sn": 6.05}, "method": "One cell of this glass, which learned potentials quenched from the melt and DFT then relaxed. One cell's values scatter about the glass's. Springs kept the hot anions from pairing. So fast a quench leaves more disorder than a real glass has, and the composition may really crystallise or unmix. VASP then calculated the cells in r²SCAN+rVV10 at one k-point, without spin. A cell counts as relaxed if no force is over 0.15 eV/Å. A learned potential proposes how the ions follow a strain or a field, and directions in which it slides are pinned. That can leave one cell's modulus a fifth too high. The moduli are Voigt's averages, an upper bound. Neighbours are counted within 1.32 times the cation's usual distance to its three nearest anions, and their means are over the cations. The mean bond length averages each kind of bond's median. The formation energy is from the elements' crystals and molecules, whose runs had their own cutoff and k-meshes, with no correction. The electrons' responses are plain r²SCAN's. ε∞ is from our DFT code, by perturbation theory on a 3×3×3 mesh, with the cells as VASP had relaxed them. The ions' part of κ is VASP's, with Born charges from a finite field at one k-point. The spectrum is VASP's, of independent electrons on a 3×3×3 mesh, with the empty bands raised by HSE06's shift. Tauc's line is fitted where α is 30,000 to 200,000 per cm, and no gap is given where it ends well below the cells' lowest transitions. The index is at 633 nm, from our DFT code's ε∞, with that spectrum's dispersion.", "check_against_measurements": {"summary": "Against measurements on dense films and bulk glasses of oxides and oxynitrides, this method's mean error, and its root-mean-square error in a change, were: density 1% low and 5% (45 cases); Young's modulus 18% low and 21% (29 cases); index 1% high and 3% (34 cases); dielectric constant κ 3% low and 37% (76 cases); Tauc gap 13% low and 23% (31 cases, and 1 with no value). Over amorphous materials of all sorts, they were 1% high and 2% for 50 bond lengths, and 1% high and 13% for 53 coordination numbers. No formation energy or thermal conductivity was compared. Those cases had ε∞ from VASP's finite field at one k-point, so the index and κ with our DFT code's ε∞ haven't been compared with measurements.", "properties": {"density": {"bar": "met", "least_change_taken_as_resolved": "12%"}, "Young's modulus": {"bar": "missed, with an error in a change of 21% (23% among films), against a bar of 11% and 64% for predicting no change", "least_change_taken_as_resolved": "26%"}, "refractive index": {"bar": "missed, with an error in a change of 4.1% among films, against a bar of 3.5% and 19% for predicting no change", "least_change_taken_as_resolved": "7%"}, "dielectric constant κ": {"bar": "missed, with an error in a change of 37% (45% among films), against a bar of 15% and 90% for predicting no change", "least_change_taken_as_resolved": "57%"}, "mean bond length": {"bar": "missed, with an error in a change of 2.7% among films, against a bar of 2% and 22% for predicting no change", "least_change_taken_as_resolved": "4%"}, "mean coordination number": {"bar": "missed, with an error in a change of 13% (15% among films), against a bar of 10% and 69% for predicting no change", "least_change_taken_as_resolved": "17%"}}}, "atoms_in_the_cell": {"In": 26, "Mg": 8, "O": 59, "Sn": 6}, "density_g_per_cm3": 6.132, "youngs_modulus_gpa": 105.634, "mean_coordination": 5.375, "mean_bond_length_angstrom": 2.119, "formation_energy_ev_per_atom": -1.943, "static_dielectric_constant": 13.437, "refractive_index": 2.087, "bulk_modulus_gpa": 97.807, "shear_modulus_gpa": 40.013, "electronic_dielectric_constant": 4.122, "hse06_gap_between_levels_at_gamma_ev": 2.224, "failures": [], "structure_from_the_learned_potential": {"cubic_cell_side_angstrom": 10.944, "positions_angstrom": {"In": [[10.792, 0.806, 8.134], [0.316, 8.921, 10.726], [7.5, 5.027, 8.217], [0.929, 7.195, 2.917], [5.888, 7.467, 9.692], [1.514, 6.289, 5.812], [8.889, 6.827, 0.311], [6.043, 4.009, 1.893], [8.787, 5.786, 4.643], [7.731, 1.45, 7.148], [5.16, 1.169, 4.186], [2.454, 0.724, 6.141], [3.526, 7.668, 0.717], [7.955, 1.581, 2.107], [5.318, 10.299, 7.607], [6.057, 6.62, 6.003], [3.517, 5.518, 8.413], [3.89, 8.542, 4.68], [10.642, 3.388, 5.89], [10.483, 9.13, 5.436], [2.874, 10.332, 2.359], [2.748, 2.66, 9.063], [1.689, 8.898, 7.635], [0.463, 1.412, 0.652], [9.329, 9.476, 2.353], [5.782, 2.418, 10.02]], "Mg": [[0.323, 1.06, 3.626], [10.404, 3.792, 2.352], [3.507, 5.631, 2.828], [3.042, 10.704, 9.83], [7.013, 9.489, 4.904], [8.89, 10.863, 10.362], [3.029, 2.537, 1.484], [8.959, 3.377, 10.224]], "O": [[2.402, 1.436, 10.672], [3.8, 3.668, 3.074], [10.436, 7.834, 1.544], [4.952, 6.227, 1.616], [7.259, 6.017, 10.26], [9.98, 1.895, 2.348], [10.495, 7.213, 4.47], [10.804, 10.105, 3.655], [6.54, 2.448, 3.33], [1.87, 5.417, 3.948], [10.714, 5.337, 6.458], [1.689, 6.776, 7.897], [2.946, 4.831, 6.395], [2.779, 8.241, 2.828], [0.678, 10.603, 6.44], [4.751, 6.494, 4.321], [9.136, 8.769, 10.034], [3.468, 10.654, 4.5], [4.854, 0.706, 9.229], [5.442, 8.72, 6.078], [10.303, 10.526, 0.794], [9.634, 1.813, 6.562], [2.374, 9.446, 0.416], [7.438, 5.008, 6.075], [0.064, 6.805, 10.123], [4.76, 0.359, 2.143], [7.36, 0.245, 0.535], [2.008, 8.275, 5.571], [1.245, 2.409, 4.827], [7.47, 3.026, 0.558], [3.251, 10.279, 7.691], [4.651, 3.183, 0.624], [6.649, 9.059, 8.597], [1.811, 4.515, 9.436], [7.649, 8.175, 1.637], [1.8, 1.1, 2.341], [8.548, 9.518, 6.098], [7.379, 2.872, 8.654], [6.318, 0.441, 5.994], [3.947, 2.146, 5.597], [1.492, 2.03, 7.58], [8.75, 0.004, 8.401], [5.551, 8.907, 3.243], [5.592, 6.124, 7.942], [7.406, 5.369, 2.764], [7.657, 10.549, 3.153], [7.473, 7.466, 4.543], [9.893, 4.896, 0.77], [2.038, 6.203, 1.314], [1.001, 10.198, 9.208], [5.217, 8.888, 0.268], [9.556, 4.641, 8.873], [1.161, 3.476, 1.263], [10.572, 8.297, 7.493], [8.517, 6.9, 7.827], [4.471, 3.65, 8.756], [3.82, 7.136, 9.697], [10.075, 1.732, 10.016], [9.886, 4.168, 4.123]], "Sn": [[0.87, 5.104, 0.096], [10.486, 6.302, 8.207], [6.226, 9.953, 1.601], [2.877, 3.643, 4.817], [8.587, 8.906, 8.031], [6.325, 7.045, 2.878]]}}, "structure_relaxed_by_dft": {"cubic_cell_side_angstrom": 10.941, "positions_angstrom": {"In": [[10.782, 0.801, 8.128], [0.313, 8.919, 10.723], [7.489, 5.017, 8.215], [0.927, 7.193, 2.916], [5.891, 7.465, 9.695], [1.505, 6.283, 5.806], [8.878, 6.813, 0.326], [6.044, 4.019, 1.886], [8.779, 5.766, 4.654], [7.725, 1.446, 7.146], [5.161, 1.182, 4.183], [2.446, 0.737, 6.126], [3.518, 7.667, 0.716], [7.96, 1.586, 2.105], [5.316, 10.292, 7.6], [6.046, 6.617, 6.004], [3.516, 5.521, 8.41], [3.88, 8.544, 4.676], [10.674, 3.372, 5.913], [10.487, 9.119, 5.433], [2.875, 10.336, 2.355], [2.739, 2.66, 9.048], [1.693, 8.901, 7.631], [0.467, 1.408, 0.648], [9.327, 9.471, 2.356], [5.78, 2.412, 10.017]], "Mg": [[0.324, 1.055, 3.618], [10.415, 3.795, 2.37], [3.501, 5.626, 2.818], [3.049, 10.7, 9.827], [7.009, 9.493, 4.908], [8.877, 10.857, 10.355], [3.033, 2.54, 1.476], [8.945, 3.358, 10.212]], "O": [[2.405, 1.436, 10.662], [3.814, 3.662, 3.069], [10.435, 7.835, 1.547], [4.954, 6.225, 1.617], [7.252, 6.003, 10.261], [9.986, 1.894, 2.345], [10.485, 7.203, 4.464], [10.819, 10.092, 3.647], [6.539, 2.456, 3.322], [1.864, 5.406, 3.939], [10.708, 5.33, 6.467], [1.698, 6.778, 7.89], [2.939, 4.829, 6.398], [2.773, 8.242, 2.826], [0.677, 10.6, 6.439], [4.742, 6.488, 4.32], [9.124, 8.757, 10.033], [3.469, 10.66, 4.5], [4.868, 0.693, 9.226], [5.427, 8.714, 6.079], [10.288, 10.523, 0.794], [9.623, 1.816, 6.566], [2.367, 9.446, 0.417], [7.418, 4.992, 6.075], [0.073, 6.805, 10.117], [4.762, 0.365, 2.139], [7.348, 0.253, 0.532], [1.993, 8.276, 5.561], [1.263, 2.399, 4.817], [7.469, 3.027, 0.559], [3.246, 10.293, 7.683], [4.651, 3.197, 0.614], [6.645, 9.048, 8.586], [1.818, 4.516, 9.433], [7.641, 8.17, 1.636], [1.806, 1.107, 2.339], [8.55, 9.515, 6.092], [7.384, 2.87, 8.66], [6.317, 0.433, 5.982], [3.961, 2.154, 5.609], [1.464, 2.057, 7.559], [8.736, 10.94, 8.397], [5.547, 8.91, 3.246], [5.585, 6.125, 7.947], [7.419, 5.373, 2.759], [7.659, 10.551, 3.155], [7.473, 7.461, 4.551], [9.897, 4.914, 0.803], [2.039, 6.2, 1.314], [1.002, 10.198, 9.206], [5.21, 8.888, 0.27], [9.555, 4.644, 8.889], [1.164, 3.47, 1.255], [10.569, 8.291, 7.493], [8.509, 6.889, 7.816], [4.473, 3.645, 8.737], [3.812, 7.15, 9.687], [10.07, 1.723, 10.008], [9.887, 4.145, 4.147]], "Sn": [[0.869, 5.102, 0.095], [10.479, 6.301, 8.208], [6.222, 9.954, 1.602], [2.895, 3.645, 4.816], [8.583, 8.897, 8.025], [6.33, 7.046, 2.881]]}}, "run_times": ["r²SCAN response to a field in our DFT code, 4 runs (97 to 99 atoms): 27 to 32 s each on one H100."]}